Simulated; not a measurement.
{"defect": "Hf in place of Si", "place": "0.9 Å into the amorphous SiO₂ from interface 2, monoclinic HfO₂(001) over amorphous SiO₂", "stack": "monoclinic HfO₂(001) on amorphous SiO₂", "series": ["Hf on the Si site of amorphous SiO₂ in a stack of monoclinic HfO₂(001) on amorphous SiO₂, by its depth at interface 2, monoclinic HfO₂(001) over amorphous SiO₂"], "model": "The clean cell has 267 atoms and is 11.5 × 11.6 Å in the plane. It repeats 13 Å of monoclinic HfO₂ and 14 Å of amorphous SiO₂, with no vacuum. The periodic stack has 13 Å of monoclinic HfO₂(001), at its own lattice, and 14 Å of amorphous SiO₂, with two abrupt interfaces and no hydrogen. The glass was melted and quenched between the crystal's faces, with springs to keep the crystal whole, on the learned potential NEP89, and then annealed on the learned potential PET-MAD, while a restraint kept the layers from polarising along the normal. This one was chosen from 8 that r²SCAN relaxed, by their energies, gaps, built-in fields and odd coordinations. r²SCAN aged it by keeping whichever of 377 local disturbances lowered it, and relaxed its atoms and its period. It is one model of many possible local structures.", "method": "Plane-wave PAW DFT in our DFT code, with waves that fade out about a cutoff of 510 eV and end at 561, the one k-point (¼, ¼, ¼) and 0.01 eV of Gaussian smearing. The meta-GGA r²SCAN and the screened hybrid HSE06 each relaxed all the atoms, at a fixed lattice. The learned potential PET-MAD, which knows no charge, relaxed 42 starts near this site and proposed 10 forms. Rough neutral single points, and then the relaxed states' orbitals, suggested which charges could be stable with the Fermi level between about -0.6 and 6.9 eV on HSE06's scale below. No charge past ±4 was tried, nor past ±2 in a cell that differs from the clean one only by an O atom or an added H. r²SCAN relaxed the likeliest forms, and some that were built by rule, with the charge 0, −1 or −2. In each charge that it held, it also relaxed any new form among the lowest two that another learned potential found from those forms and 32 or more distortions. That search had two rounds, whose starts and forms are counted together, repeats included. The second had more and other distortions, and handed up to twice as many forms to r²SCAN. HSE06 relaxed the lowest of them and further starts, with the charge 0, −1 or −2. Each charge's lowest state was then solved again, in every functional, with a free spin and a search for lower electronic states. A charge counts only if it stays at the defect. Its periodic images are removed by this study's own solution of Komsa and Pasquarello's model, with a Gaussian charge and a fitted dipole between layers of calculated permittivity, lined up at the far atoms. As a check, HSE06 relaxed each state again in a cell of twice the area, without that search. A layer's band edges are calculated apart, in the same functional on a k-mesh, and lined up by the potential at its inner atoms. They are the bulk material's, and lack a thin layer's confinement, though a monolayer's are those of the lone sheet. A crystal's have r²SCAN's shift from spin–orbit coupling, which nothing else has, and a glass's lie in the tails of its bands. No energy has vibrations or temperature.", "known_errors": "Against 10 measured levels of dangling bonds at Si and SiC under SiO₂, HSE06 was 0.58 eV off on average (28% of the gap). That failed our check, as it did no better between like cases than predicting no change. On Si its +1/0 levels were on average 0.31 eV too low (28%), and its 0/−1 levels 0.13 eV too high (12%). On SiC those of a C adatom over a second-layer C, which may not be the measured centre, were 2.01 eV too high (62%). Against 46 measured levels of main-group defects in bulk crystals, placed in the middle of such stacks' channels, HSE06 gave a value for 43, and was 0.13 eV off on average (7% of the gap). That missed our marks, but beat predicting no change between like cases. Against 24 measured levels of transition metals placed likewise, HSE06 was 0.18 eV off on average (13% of the gap). That passed our check. Against 9 measured levels in insulators, which are less surely assigned, HSE06 gave a value for 7, and was 0.54 eV off on average (8% of the insulator's calculated gap), mostly too low. That missed our marks, but beat predicting no change between like cases. Against 36 measured valence offsets at insulators, HSE06 was 0.73 eV off on average (36% of their size), mostly too low. That missed our marks, but beat predicting no change between like cases. HSE06's isotropic hyperfine couplings were a median of 22% from 9 measured ones. That missed our marks, but beat predicting no change between like cases. This stack's HSE06 barrier for holes from monoclinic HfO₂ into amorphous SiO₂, as a mean over its interfaces, is 0.44 eV (43%) under the median of 2 laboratories' measurements. A 4×4 k-mesh moved r²SCAN's formation energies of seven defects by up to 0.03 eV (about 1%) in a stack on Si that is 12 Å wide, and a Si vacancy's by 0.18 eV (about 5%) in one of 11 Å. The search for forms had one round unless the method says two, and it can miss a lower one, above all in a glass. After one round, a harder search put some charge over 0.1 eV lower in r²SCAN in 18 of 70 random defects, by 0.55 eV on average (19% of those formation energies) and up to 1.3. After two, a third round did so in 8 of 50 others, by 0.47 eV on average (23% of those formation energies) and up to 1.0. A state with fewer than two unpaired electrons had our DFT code's light search for lower electronic states, and its standard one lowered none of 180 such states. In 139 defects, VASP's r²SCAN levels on the same structures differed by 0.02 eV on average (0.8% of the first layer's HSE06 gap).", "notes": ["The defect may have further levels in its own layer's wider gap, since a charge whose orbital lies in the bands of monoclinic HfO₂ can't be kept on it here.", "At a level outside the gap of monoclinic HfO₂, one of the two charges would in time give its carrier to those bands. It stays at the defect here, since this thin cell's gap is wider or its own atoms hold it."], "conventions": "Edges, levels and orbitals count from each functional's own valence edge of monoclinic HfO₂, where that layer comes nearest to the defect. A formation energy has the Fermi level there, and exchanges atoms with hcp Hf and Si. A solid element has its r²SCAN structure, a dense k-mesh, and no spin unless it's Cr, Mn, Fe, Co or Ni. A hybrid's energy for a metal is a doubtful zero, as the program often warned there of an unstable state, and its search lowered Co and Ni by 0.1 to 0.3 eV an atom. Atoms keep their numbers in the clean stack. The near atoms' places count from the defect's centre, with z across the layers. Each is at its periodic image nearest that, so a bond may cross the cell's edge. An IAO charge is an atom's charge in our DFT code's intrinsic atomic orbitals. A distortion includes any shift of whole layers against each other, which so small a cell can exaggerate.", "the_site_in_the_clean_stack_in_HSE06": {"atoms": [{"atom": "Si187", "bonds_angstrom": ["O 1.616", "O 1.623", "O 1.664", "O 1.667"], "bond_angles_degrees": [98.3, 106.0, 107.9, 113.2, 114.5, 116.1], "iao_charge": 1.75}]}, "band_edges_eV": {"HSE06": {"monoclinic HfO₂": {"valence": 0.0, "conduction": 5.68}, "amorphous SiO₂": {"valence": -0.61, "conduction": 6.86}}, "HISS": {"monoclinic HfO₂": {"valence": 0.0, "conduction": 6.51}, "amorphous SiO₂": {"valence": -0.67, "conduction": 7.87}}, "TASK": {"monoclinic HfO₂": {"valence": 0.0, "conduction": 5.51}, "amorphous SiO₂": {"valence": -0.54, "conduction": 7.95}}, "r²SCAN": {"monoclinic HfO₂": {"valence": 0.0, "conduction": 4.58}, "amorphous SiO₂": {"valence": -0.5, "conduction": 5.86}}, "G₀W₀ from HSE06, in the bulk crystal, on HSE06's scale, with no like correction to the defect's levels": {"known_error": "G₀W₀'s edges aren't shown to be better than the hybrids'. It has no vertex terms or vibrations, its gap of Si is 1.41 eV, or 26% over the 1.12 measured at room temperature, and a start from r²SCAN made seven crystals' gaps 6 to 15% narrower.", "monoclinic HfO₂": {"valence": -0.84, "conduction": 5.76}}}, "lowest held charges as the Fermi level rises through the gap of monoclinic HfO₂": {"HSE06": ["0", "−1"], "HISS": ["0", "−1"], "TASK": ["0", "−1"], "r²SCAN": ["0"]}, "charge_transition_levels": [{"charges": "0/−1", "eV": {"HSE06": 5.59, "HISS": 6.25, "TASK": 5.29, "r²SCAN": 4.74}, "against monoclinic HfO₂": {"in the gap": ["HSE06", "HISS", "TASK"], "over the conduction edge": ["r²SCAN"]}, "in_HSE06": {"both_charges_can_be_the_lowest": true, "mass_weighted_distortion_angstrom_root_u": 4.8, "from the edges of monoclinic HfO₂, eV": {"over_valence": 5.59, "under_conduction": 0.09}, "from the edges of amorphous SiO₂, eV": {"over_valence": 6.2, "under_conduction": 1.27}, "at the fixed atoms of charge −1": {"vertical_level_eV": 4.17, "relaxation_energy_eV": 1.41}, "eV in a cell of twice the area": 5.54}}, {"charges": "−1/−2", "eV": {"HSE06": 6.26, "HISS": 7.04, "TASK": 6.03}, "against monoclinic HfO₂": {"over the conduction edge": ["HSE06", "HISS", "TASK"]}, "in_HSE06": {"both_charges_can_be_the_lowest": true, "mass_weighted_distortion_angstrom_root_u": 3.6, "from the edges of monoclinic HfO₂, eV": {"over_valence": 6.26, "under_conduction": -0.58}, "from the edges of amorphous SiO₂, eV": {"over_valence": 6.87, "under_conduction": 0.6}, "at the fixed atoms of charge −2": {"vertical_level_eV": 5.27, "relaxation_energy_eV": 0.99}, "eV in a cell of twice the area": 6.24}}], "U = E(q+1) + E(q−1) − 2E(q), in eV, by q": {"−1": {"HSE06": 0.67, "HISS": 0.79, "TASK": 0.75}}, "charge_states": [{"charge": "0", "formation_energy_eV": {"HSE06": -1.53, "HISS": -1.52, "r²SCAN": -1.69}, "in_HSE06": {"net_spin_moment_mu_B": 0, "atoms": [{"atom": "Hf268", "bonds_angstrom": {"O243": 1.927, "O216": 1.971, "O239": 2.002, "O212": 2.014, "O234": 2.274}, "iao_charge": 1.58}], "new_bonds_angstrom": {"O212–Hf268": 2.01, "O216–Hf268": 1.97, "O234–Hf268": 2.27, "O239–Hf268": 2.0, "O243–Hf268": 1.93}, "largest_move_of_a_host_atom_angstrom": {"within 5 Å": 0.63, "beyond": 0.2}, "included_correction_for_periodic_images_eV": 0.0, "near_atoms_angstrom": {"Hf268": [0.0, 0.0, 0.0], "O243": [0.58, -1.49, 1.08], "O216": [0.99, 0.39, -1.66], "O239": [-1.99, 0.18, -0.16], "O212": [-0.15, 1.34, 1.5], "O234": [2.1, 0.71, 0.5], "Si164": [2.07, 1.42, -1.01], "O134": [1.25, 2.8, -0.86], "Hf5": [-2.15, 1.18, 2.07], "O128": [-1.7, -0.75, 2.62], "Hf3": [2.68, -1.26, 1.63], "O195": [-1.22, -1.97, -2.68], "Hf8": [1.74, 2.12, 2.27], "Hf9": [-0.61, -2.55, 2.47], "Si159": [-3.5, 0.7, -0.53], "O207": [2.93, -2.43, 0.0], "O262": [-1.2, 3.5, -1.4]}}, "change of HSE06's formation energy in a cell of twice the area, eV": 0.0, "higher_forms_without_the_electronic_search": {"HSE06": [{"eV_higher": 0.23, "net_spin_moment_mu_B": 0, "new_bonds_angstrom": {"Hf2–O230": 2.72, "O134–Hf268": 2.57, "O143–Si164": 1.64, "Si174–O216": 1.79, "O212–Hf268": 2.26, "O216–Hf268": 1.87, "O234–Hf268": 2.16, "O239–Hf268": 2.06, "O243–Hf268": 2.03}, "broken_bonds_angstrom": {"Hf8–O234": 2.88, "Si164–O216": 3.81}}], "r²SCAN": [{"eV_higher": 0.15, "net_spin_moment_mu_B": 0, "new_bonds_angstrom": {"Hf2–O230": 2.67, "O134–Hf268": 2.56, "O143–Si164": 1.64, "Si174–O216": 1.8, "O212–Hf268": 2.26, "O216–Hf268": 1.88, "O234–Hf268": 2.16, "O239–Hf268": 2.05, "O243–Hf268": 2.03}, "broken_bonds_angstrom": {"Hf8–O234": 2.86, "Si164–O216": 3.8}}, {"eV_higher": 0.98, "net_spin_moment_mu_B": 0, "new_bonds_angstrom": {"O195–Hf268": 2.26, "O216–Hf268": 1.89, "O239–Hf268": 1.94, "O243–Hf268": 1.91}, "broken_bonds_angstrom": {"Hf5–O239": 2.93}}]}}, {"charge": "−1", "formation_energy_eV": {"HSE06": 4.05, "HISS": 4.74, "r²SCAN": 3.06}, "in_HSE06": {"net_spin_moment_mu_B": 1, "atoms": [{"atom": "Hf268", "bonds_angstrom": {"O243": 1.976, "O216": 1.99, "O239": 2.029, "O212": 2.111, "O234": 2.46}, "iao_charge": 1.29}], "new_bonds_angstrom": {"O212–Hf268": 2.11, "O216–Hf268": 1.99, "O234–Hf268": 2.46, "O239–Hf268": 2.03, "O243–Hf268": 1.98}, "largest_move_of_a_host_atom_angstrom": {"within 5 Å": 0.63, "beyond": 0.21}, "hirshfeld_spins": {"Hf268": 0.52, "Hf9": 0.16}, "hyperfine_couplings_MHz": [{"atom": "Hf268", "isotope": "Hf-177", "isotropic": 359.6, "principal_values": [346.7, 351.9, 380.1]}, {"atom": "O243", "isotope": "O-17", "isotropic": -7.6, "principal_values": [-18.6, -2.3, -2.0]}, {"atom": "O217", "isotope": "O-17", "isotropic": -10.1, "principal_values": [-14.9, -7.8, -7.7]}, {"atom": "Hf9", "isotope": "Hf-177", "isotropic": 0.9, "principal_values": [-4.7, -1.4, 8.7]}], "localised_orbitals": [{"eV": 4.84, "spin": "up", "filling": 1.0, "share_on_the_near_atoms": 0.88, "largest_shares": {"Hf268": 0.44, "Hf9": 0.1, "O243": 0.09}}], "included_correction_for_periodic_images_eV": 0.03, "near_atoms_angstrom": {"Hf268": [-0.08, -0.2, 0.01], "O216": [0.97, 0.19, -1.63], "O212": [-0.15, 1.28, 1.52], "O239": [-2.02, 0.38, -0.15], "O243": [0.77, -1.43, 1.31], "O234": [2.16, 0.68, 0.51], "Si164": [1.99, 1.29, -1.01], "O134": [1.18, 2.68, -0.95], "Hf5": [-2.13, 1.2, 2.02], "O128": [-1.72, -0.74, 2.59], "Hf3": [2.79, -1.22, 1.6], "Hf8": [1.7, 2.07, 2.24], "Hf9": [-0.6, -2.51, 2.38], "O195": [-1.19, -1.99, -2.71], "Si159": [-3.55, 0.77, -0.52], "O207": [2.97, -2.41, -0.03], "O262": [-1.25, 3.5, -1.45]}}, "change of HSE06's formation energy in a cell of twice the area, eV": -0.05}, {"charge": "−2", "formation_energy_eV": {"HSE06": 10.31, "HISS": 11.78}, "in_HSE06": {"net_spin_moment_mu_B": 0, "atoms": [{"atom": "Hf268", "bonds_angstrom": {"O243": 1.984, "O216": 2.023, "O239": 2.034, "O212": 2.175, "O234": 2.584}, "iao_charge": 1.1}, {"atom": "Hf3", "bonds_angstrom": {"O204": 1.957, "O243": 1.989, "O207": 2.023, "O125": 2.064, "O234": 2.274, "O113": 2.332}, "iao_charge": 1.59, "iao_charge_in_the_clean_stack": 1.65}, {"atom": "O107", "bonds_angstrom": {"Hf19": 2.016, "Hf13": 2.021, "Hf9": 2.227}, "bond_angles_degrees": [109.5, 111.1, 139.0], "iao_charge": -0.75, "iao_charge_in_the_clean_stack": -0.78}], "new_bonds_angstrom": {"O212–Hf268": 2.18, "O216–Hf268": 2.02, "O234–Hf268": 2.58, "O239–Hf268": 2.03, "O243–Hf268": 1.98}, "broken_bonds_angstrom": {"Hf3–O107": 3.16}, "largest_move_of_a_host_atom_angstrom": {"within 5 Å": 0.71, "beyond": 0.33}, "localised_orbitals": [{"eV": 5.78, "spin": "both", "filling": 1.0, "share_on_the_near_atoms": 0.84, "largest_shares": {"Hf268": 0.37, "Hf9": 0.2, "O243": 0.06}}], "included_correction_for_periodic_images_eV": 0.19, "near_atoms_angstrom": {"Hf268": [-0.13, -0.3, 0.05], "O216": [1.01, 0.01, -1.6], "O212": [-0.14, 1.28, 1.54], "O239": [-2.01, 0.44, -0.16], "O243": [0.87, -1.32, 1.43], "O234": [2.2, 0.71, 0.53], "Si164": [1.95, 1.19, -1.02], "O134": [1.11, 2.58, -1.07], "Hf5": [-2.11, 1.23, 2.01], "O128": [-1.74, -0.7, 2.59], "Hf9": [-0.61, -2.44, 2.25], "Hf3": [2.85, -1.2, 1.58], "Hf8": [1.69, 2.06, 2.23], "O195": [-1.18, -2.0, -2.72], "Si159": [-3.55, 0.78, -0.52], "O207": [2.99, -2.4, -0.04], "O262": [-1.29, 3.52, -1.48], "O113": [2.58, 0.41, 3.25], "O107": [0.73, -1.7, 3.87], "O204": [4.69, -0.59, 1.33], "O125": [2.92, -2.82, 2.85], "Hf19": [1.06, -0.02, 4.93], "Hf13": [1.79, -3.25, 4.63]}}, "change of HSE06's formation energy in a cell of twice the area, eV": -0.07}], "to_add_to_HSE06's_formation_energies_eV": {"with Hf from monoclinic HfO₂ that is in equilibrium with the element O": 10.91, "with Si from amorphous SiO₂ that is in equilibrium with the element O": -8.58}, "charges_tried_and_not_held": {"r²SCAN": {"−2": "an electron lay in the stack's own empty states, wholly or in part"}}, "agreement_of_the_functionals": {"formation_energies_of_one_sign": "3 of 3"}, "run_times": ["r²SCAN relaxation in our DFT code, 10 runs (267 atoms): 128 to 3,402 s each on 16 vCPUs (AMD EPYC, Intel Xeon, Intel Xeon 6975P-C).", "search of the defect's forms with the learned potential PET-MAD, 2 runs (267 atoms): 274 to 300 s each on 16 vCPUs (AMD EPYC).", "r²SCAN single point with a search for lower states in our DFT code, 3 runs (267 atoms): 174 to 674 s each on 32 vCPUs (AMD EPYC, AMD EPYC 9755).", "r²SCAN rough single points on the proposed forms in our DFT code, 2 runs (267 atoms): 91 to 224 s each on 16 vCPUs (AMD EPYC, Intel Xeon).", "relaxations with a learned potential, and not DFT, 4 runs (267 atoms): 4 to 11 s each on one shared H100.", "HSE06 relaxation in our DFT code, 6 runs (267 atoms): 300 to 2,407 s each on 32 vCPUs (AMD EPYC, Intel Xeon).", "HSE06 single point with a search for lower states in our DFT code (267 atoms): 61 s on one H200.", "HSE06 single point with a search for lower states in our DFT code, 5 runs (267 atoms): 57 to 93 s each on one H100.", "HISS single point with a search for lower states in our DFT code, 3 runs (267 atoms): 81 to 162 s each on one H100.", "HISS single point with a search for lower states in our DFT code (267 atoms): 89 s on one H200.", "TASK single point with a search for lower states in our DFT code, 3 runs (267 atoms): 25 to 48 s each on one H100.", "TASK single point with a search for lower states in our DFT code (267 atoms): 20 s on one H200.", "HSE06 relaxation in our DFT code, 4 runs (534 atoms): 54 to 164 s each on one H100."]}